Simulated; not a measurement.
{"formula": "Ag2HgGeTeSe3", "space_group": "Cm", "property": "electronic permittivity and Born charges", "method": {"name": "HSE06 perturbation theory, with the ions held, on the structure from r²SCAN+rVV10", "program": "dft", "known_error": "In our tests of HSE06 on 19 crystals without moments, the electronic permittivity was typically 2% from the measured one, and at worst 35% too low."}, "notes": ["HSE06, or a U, can also open a gap in a crystal that is really a metal, and an insulator's response then doesn't apply to it.", "The structure's stability wasn't tested in HSE06.", "The remaining notes are on the crystal's structure and ground state.", "The ground state's two gaps alone don't show whether spin–orbit coupling has inverted the bands.", "r²SCAN+rVV10 puts Cu's and Ag's filled d levels too high, so such a compound's gap is typically 0.6 to 1.1 eV too narrow, and can close."], "caution": "Some of these results are doubtful; see the notes after them.", "structure": {"cell": {"a": 8.58, "b": 8.348, "c": 7.34, "beta": 124.38}, "sites": [["Ag", "4b", 0, 0.2219, 0], ["Hg", "2a", 0.4382, 0, 0.4843], ["Ge", "2a", 0.9499, 0, 0.4815], ["Te", "2a", 0.3164, 0, 0.7618], ["Se", "2a", 0.8292, 0, 0.7017], ["Se", "4b", 0.3602, 0.2722, 0.2441]], "relaxed_in": "r²SCAN+rVV10", "starting_structure": "a calculated one from the Open Quantum Materials Database"}, "values": {"electronic_permittivity": null, "refractive_index": null, "principal_refractive_indices": null, "birefringence": null, "reflectance_below_the_gap": null, "electronic_polarisability_Å3_per_formula_unit": null, "electronic_permittivity_tensor": null, "born_charges_e": null}, "ground_state": {"method": "r²SCAN+rVV10", "program": "dft", "energy_above_hull_meV_per_atom": 30, "magnetic_order": "none"}, "notes_on_the_results": {"notes": ["The numbers that follow are only as calculated, and are too unsure to count as results. The response to a field didn't converge with the k-points of our usual mesh, and no finer one was run.", "Electronic permittivity ε∞, with the ions held: 8.84 along b, and from 8.34 to 8.55 in the plane of a and c, with a mean of 8.58. Well below the gap and above the vibrations, the mean gives a refractive index of 2.929, and the birefringence is 0.087.", "Born charges in e, as means over directions: Ag +1.24, Hg +2.91 (principal values +2.05, +3.24 and +3.43), Ge +2.62 (principal values +2.27, +2.78 and +2.81), Te −1.49 (principal values −2.18, −1.51 and −0.79), Se1 −2.12 (principal values −3.34, −1.78 and −1.24), Se2 −2.20 (principal values −3.35, −1.80 and −1.45).", "The crystal has no gap in r²SCAN+rVV10, and a separate run found one of 0.39 eV in HSE06. Band gap in HSE06, with spin–orbit coupling: 0.33 eV, against 0.39 eV without it.", "Where the gap without exact exchange is narrow or closed, as it is here, HSE06's electronic permittivity can be far off.", "The remaining notes are on the crystal's structure and ground state.", "The crystal's relaxation moved far from the starting structure."]}, "run_times": {"this_property": ["HSE06 single point (8 atoms, 36 k-points): 29 s on 16 vCPUs (AMD EPYC).", "HSE06 DFPT permittivity and Born charges with their ground state (8 atoms, 36 k-points): 15 min on 16 vCPUs (AMD EPYC).", "Together these used 4.1 vCPU-hours."]}}